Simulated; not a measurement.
{"material": "amorphous SiO₂/largely crystalline HfO₂ with an oxide layer of 75% Yb and 25% Be", "family": "dipole layers between amorphous silica and largely crystalline hafnia", "design": {"dopant": "Be", "codopant": "Yb", "share": 75}, "added_cations_1e14_per_cm2": {"Be": 1.81, "Yb": 5.44}, "method": "Learned potentials made this structure. NEP89 quenched the two films, and PET-MAD relaxed them, and then, with every mass set to 25 u, melted the middle of the stack at 5000 K, held it at 3200 K for 4.5 ps, cooled it to 1400 K in 9 ps and then to 100 K, and relaxed it. r²SCAN in VASP at 420 eV (PAW, Γ point, dipole correction) then relaxed it for up to 12 steps, towards 0.12 eV/Å. Atoms tagged 0 stayed where the potentials put them, and those tagged 2 moved as one body. A threshold shift is the vacuum step of a blank, which is the same stack with a layer of HfO₂, less this stack's. The learned potential is poor for open 4f shells, so it melted Lu in place of Yb, and only the DFT relaxation tells the two apart. There Yb is trivalent, with its 4f electrons held in the core, so their levels are left out of the gap. Our DFT code has no PAW file of Eu, Gd or Yb with 4f in the core, so VASP calculated these cells. The undoped ones are our DFT code's.", "check_against_measurements": "This method missed its check: for six elements, differences between mean shifts were 0.32 V off, where 0.25 was allowed and predicting no change gives 0.44. That supports a large change's direction, and not its size. The other quantities are unchecked. No measured shift was compared for Be. No measured shift was compared for Yb.", "limits": "There is no silicon channel, gate metal or fixed charge, and the layer was put at the interface by hand. The potentials have no explicit long-range electrostatics. PET-MAD's energies favour large dipoles more than r²SCAN's do, so it probably exaggerates differences between layers. The slab's free faces can set its gap. The melt's height is fixed by an assumed volume for each oxide, which the added thickness mostly repeats.", "note": "This is one small glass. Its step scatters from glass to glass by 0.6 to 1.2 V, depending on the layer, so only the mean of many is a prediction. A state's shares are of its weight inside VASP's PAW spheres, and another division would give other shares.", "zero_of_the_shifts": "The blank only adds HfO₂ to HfO₂, which should shift nothing, yet its vacuum step lies 0.26 ± 0.05 V from that of the stack with no layer, for an unknown cause. So the zero of these shifts is unsure by about that much, and those from the blank were mostly more negative than the measured ones.", "threshold_shift_of_all_cells_V": {"mean": -0.31, "standard_error": 0.082, "cells": 125, "mean_from_the_stack_with_no_layer": -0.051}, "r2SCAN": {"vacuum_step_hafnia_less_silica_eV": -1.554, "slab_gap_eV": 4.236, "highest_filled_state_shares": {"O": 0.93, "Si": 0.0, "Hf": 0.07, "Be": 0.0, "Yb": 0.0}, "lowest_empty_state_shares": {"O": 0.13, "Si": 0.0, "Hf": 0.87, "Be": 0.0, "Yb": 0.0}, "threshold_shift_V": -0.135, "largest_force_left_eV_per_angstrom": 0.107, "dopants": {"Be": {"effective_coordination_number": 3.32, "oxygen_bond_angstrom": 1.608, "share_of_its_oxygens_on_Si": 0.67, "share_of_its_oxygens_on_Hf": 0.33}, "Yb": {"effective_coordination_number": 5.42, "oxygen_bond_angstrom": 2.229, "share_of_its_oxygens_on_Si": 0.32, "share_of_its_oxygens_on_Hf": 0.72}}, "Si_O_Si_bridges": 43, "oxygens_on_one_Si": 10, "O_O_bonds": 0}, "structure_from_the_learned_potentials": {"cell_angstrom": [10.5, 10.5, 29.0], "elements": "O O O O O O O O O Si O O Si Si O Si Si Si O O O O O O O Si O O O O O Si O O O O O O O O O O Si Si Si O Si O O O Si O O O Si Si O O Si Si Si O Si O Si Si O O Si O Si Si O Hf O O O O O O O Hf Hf O O O Hf Hf O Hf O O O Hf Hf O Hf O O O Hf O O O O O O Hf O O O O Hf O O Hf O Hf Hf O O O O Hf O Hf O O O O O Hf O Hf Hf O Hf Hf O Hf O Hf O O Be O O O Yb O Yb Be Yb O O Yb O Yb O O O Yb O", "tags": "1001000100101011101011011101100011011110001100100000001011101111101100002221211212211121211222111111121212112122211111221221121112222212212221221111111111111111111", "positions_angstrom": [[3.123, 2.558, 10.445], [7.977, 2.748, 7.087], [0.426, 9.484, 7.669], [2.393, 9.493, 12.389], [2.584, 2.646, 5.959], [4.185, 0.449, 6.42], [9.515, 9.741, 5.482], [0.723, 5.044, 12.641], [2.039, 4.202, 7.986], [7.746, 1.691, 8.282], [8.22, 10.017, 14.226], [6.371, 1.012, 7.826], [2.63, 1.166, 9.696], [0.568, 9.525, 6.043], [4.359, 8.144, 13.367], [5.363, 5.316, 9.893], [1.203, 6.183, 11.62], [9.56, 9.828, 8.457], [5.893, 9.525, 11.153], [1.297, 8.131, 5.545], [8.513, 6.103, 10.391], [3.902, 0.245, 9.919], [8.597, 4.931, 5.845], [0.113, 7.383, 11.517], [7.76, 2.286, 9.742], [4.36, 2.887, 11.46], [0.085, 3.268, 6.457], [5.669, 1.981, 11.207], [6.036, 6.669, 10.579], [8.351, 9.051, 7.701], [9.152, 0.88, 8.287], [5.559, 10.349, 7.078], [6.488, 3.761, 14.226], [7.191, 6.049, 12.843], [2.138, 6.81, 7.721], [1.352, 0.599, 10.524], [9.572, 9.241, 9.937], [4.837, 4.413, 11.143], [8.038, 1.184, 12.13], [9.245, 4.48, 8.429], [2.243, 1.184, 8.112], [7.773, 6.522, 7.796], [7.442, 6.772, 11.409], [1.267, 0.128, 12.097], [9.147, 3.828, 6.921], [1.614, 5.299, 5.662], [7.524, 4.486, 13.216], [8.038, 7.598, 5.46], [1.598, 0.23, 5.71], [6.657, 4.666, 9.056], [1.607, 3.85, 6.467], [4.051, 5.562, 8.979], [10.165, 6.702, 6.825], [6.602, 9.758, 5.939], [7.248, 2.266, 11.229], [1.216, 6.734, 6.386], [10.325, 9.871, 12.316], [2.503, 6.834, 12.366], [4.827, 9.423, 9.953], [2.69, 1.112, 6.542], [3.325, 8.207, 12.088], [1.634, 5.696, 10.133], [9.675, 8.685, 11.43], [3.798, 8.238, 10.531], [7.776, 0.999, 13.723], [8.066, 5.465, 8.977], [8.93, 4.505, 14.009], [1.496, 1.352, 13.078], [8.619, 6.443, 6.424], [5.19, 9.317, 8.31], [2.451, 5.576, 8.734], [8.099, 9.102, 6.09], [5.505, 4.032, 21.723], [4.036, 7.533, 23.11], [2.74, 2.286, 23.485], [10.33, 3.215, 16.224], [5.182, 9.282, 23.536], [4.477, 5.921, 16.436], [5.734, 0.424, 18.06], [8.035, 4.034, 21.533], [9.232, 2.14, 19.514], [6.622, 5.782, 22.014], [1.371, 2.286, 22.01], [4.177, 5.729, 19.635], [1.715, 5.818, 15.604], [1.808, 7.519, 17.683], [1.372, 9.284, 22.008], [2.842, 4.14, 19.489], [10.433, 2.282, 23.537], [5.791, 2.312, 17.588], [7.039, 7.302, 17.739], [2.741, 9.287, 23.483], [2.739, 5.789, 23.484], [4.035, 0.533, 23.113], [0.515, 5.883, 17.488], [4.904, 2.55, 15.8], [8.035, 3.877, 19.441], [10.278, 9.022, 16.218], [9.604, 5.862, 16.019], [1.587, 2.542, 19.78], [5.729, 9.084, 17.156], [2.785, 7.534, 21.526], [1.604, 5.823, 19.781], [5.18, 5.782, 23.536], [4.287, 3.54, 18.203], [7.99, 5.786, 23.49], [1.777, 4.168, 17.719], [0.456, 4.578, 14.567], [0.255, 4.035, 21.724], [7.939, 9.754, 17.338], [0.256, 7.535, 21.723], [10.434, 9.284, 23.536], [9.286, 7.534, 23.116], [4.025, 9.174, 16.208], [9.707, 4.499, 18.521], [5.554, 5.918, 18.191], [9.734, 7.344, 18.28], [0.387, 9.174, 18.207], [4.034, 4.032, 23.114], [8.036, 0.534, 21.531], [9.364, 9.516, 19.528], [7.992, 2.286, 23.491], [8.037, 7.533, 21.532], [0.252, 2.614, 18.257], [7.104, 5.801, 19.85], [6.623, 2.285, 22.016], [6.84, 9.279, 19.87], [2.069, 3.372, 14.619], [6.14, 0.998, 13.915], [2.785, 0.535, 21.527], [5.507, 0.535, 21.724], [9.288, 0.533, 23.114], [0.257, 0.534, 21.72], [1.37, 5.786, 22.01], [2.924, 7.493, 19.423], [5.182, 2.283, 23.54], [6.623, 9.284, 22.013], [7.86, 0.489, 19.16], [5.509, 7.533, 21.722], [9.285, 4.034, 23.117], [7.991, 9.287, 23.488], [8.122, 7.783, 19.464], [2.783, 4.035, 21.529], [10.432, 5.785, 23.538], [2.501, 2.378, 13.536], [6.499, 8.348, 15.366], [1.707, 9.094, 19.776], [4.018, 2.656, 13.053], [3.349, 4.086, 16.158], [8.133, 8.198, 11.907], [8.502, 7.834, 16.114], [5.404, 2.45, 14.255], [3.408, 7.471, 15.344], [6.684, 2.31, 19.746], [7.605, 3.732, 11.802], [8.279, 3.728, 15.965], [6.852, 4.281, 17.692], [6.226, 9.25, 13.323], [4.679, 7.879, 18.488], [7.856, 1.92, 17.285], [8.586, 1.982, 14.671], [9.278, 0.452, 16.052], [0.265, 0.682, 17.672]]}, "structure_after_r2SCAN": {"cell_angstrom": [10.5, 10.5, 29.0], "elements": "O O O O O O O O O Si O O Si Si O Si Si Si O O O O O O O Si O O O O O Si O O O O O O O O O O Si Si Si O Si O O O Si O O O Si Si O O Si Si Si O Si O Si Si O O Si O Si Si O Hf O O O O O O O Hf Hf O O O Hf Hf O Hf O O O Hf Hf O Hf O O O Hf O O O O O O Hf O O O O Hf O O Hf O Hf Hf O O O O Hf O Hf O O O O O Hf O Hf Hf O Hf Hf O Hf O Hf O O Be O O O Yb O Yb Be Yb O O Yb O Yb O O O Yb O", "tags": "1001000100101011101011011101100011011110001100100000001011101111101100002221211212211121211222111111121212112122211111221221121112222212212221221111111111111111111", "positions_angstrom": [[3.092, 2.614, 10.406], [7.977, 2.748, 7.087], [0.426, 9.484, 7.669], [2.345, 9.502, 12.363], [2.584, 2.646, 5.959], [4.185, 0.449, 6.42], [9.515, 9.741, 5.482], [0.671, 5.059, 12.55], [2.039, 4.202, 7.986], [7.746, 1.691, 8.282], [8.183, 10.139, 14.202], [6.371, 1.012, 7.826], [2.612, 1.2, 9.692], [0.568, 9.525, 6.043], [4.33, 8.213, 13.294], [5.37, 5.35, 9.868], [1.174, 6.22, 11.579], [9.56, 9.828, 8.457], [5.872, 9.538, 11.097], [1.297, 8.131, 5.545], [8.494, 6.146, 10.38], [3.886, 0.28, 9.913], [8.597, 4.931, 5.845], [0.098, 7.433, 11.526], [7.745, 2.328, 9.713], [4.321, 2.961, 11.419], [0.085, 3.268, 6.457], [5.616, 2.04, 11.149], [6.019, 6.75, 10.468], [8.351, 9.051, 7.701], [9.152, 0.88, 8.287], [5.559, 10.349, 7.078], [6.419, 3.891, 14.158], [7.069, 6.13, 12.74], [2.138, 6.81, 7.721], [1.335, 0.641, 10.527], [9.578, 9.264, 9.937], [4.834, 4.481, 11.142], [7.958, 1.179, 12.047], [9.245, 4.48, 8.429], [2.243, 1.184, 8.112], [7.773, 6.522, 7.796], [7.398, 6.87, 11.336], [1.243, 0.164, 12.093], [9.147, 3.828, 6.921], [1.614, 5.299, 5.662], [7.446, 4.59, 13.122], [8.038, 7.598, 5.46], [1.598, 0.23, 5.71], [6.657, 4.666, 9.056], [1.607, 3.85, 6.467], [4.051, 5.562, 8.979], [10.165, 6.702, 6.825], [6.602, 9.758, 5.939], [7.195, 2.307, 11.178], [1.216, 6.734, 6.386], [10.297, 9.921, 12.327], [2.48, 6.853, 12.328], [4.788, 9.443, 9.918], [2.69, 1.112, 6.542], [3.286, 8.23, 12.034], [1.604, 5.728, 10.103], [9.663, 8.734, 11.433], [3.745, 8.266, 10.478], [7.712, 1.093, 13.647], [8.066, 5.465, 8.977], [8.861, 4.669, 13.894], [1.498, 1.37, 13.089], [8.619, 6.443, 6.424], [5.19, 9.317, 8.31], [2.451, 5.576, 8.734], [8.099, 9.102, 6.09], [5.409, 4.294, 21.474], [3.94, 7.795, 22.862], [2.644, 2.548, 23.236], [10.206, 3.317, 16.072], [5.086, 9.544, 23.287], [4.39, 6.118, 16.272], [5.659, 0.636, 17.888], [7.939, 4.296, 21.284], [9.122, 2.396, 19.3], [6.526, 6.044, 21.765], [1.275, 2.548, 21.762], [4.068, 5.973, 19.379], [1.626, 5.976, 15.44], [1.772, 7.762, 17.44], [1.276, 9.546, 21.759], [2.739, 4.393, 19.264], [10.337, 2.544, 23.288], [5.677, 2.52, 17.453], [6.98, 7.546, 17.54], [2.645, 9.549, 23.234], [2.643, 6.051, 23.235], [3.939, 0.795, 22.864], [0.437, 6.136, 17.319], [4.79, 2.711, 15.678], [7.936, 4.125, 19.222], [10.259, 9.284, 16.049], [9.531, 6.073, 15.869], [1.496, 2.801, 19.59], [5.678, 9.317, 16.974], [2.689, 7.796, 21.277], [1.5, 6.09, 19.537], [5.084, 6.044, 23.287], [4.15, 3.7, 18.034], [7.894, 6.048, 23.241], [1.663, 4.398, 17.521], [0.374, 4.694, 14.466], [0.159, 4.297, 21.475], [7.894, 9.982, 17.164], [0.16, 7.797, 21.474], [10.338, 9.546, 23.287], [9.19, 7.796, 22.867], [4.002, 9.408, 15.998], [9.604, 4.736, 18.309], [5.497, 6.184, 17.992], [9.686, 7.601, 18.1], [0.313, 9.422, 18.033], [3.938, 4.294, 22.865], [7.94, 0.796, 21.282], [9.276, 9.774, 19.327], [7.896, 2.548, 23.242], [7.941, 7.795, 21.283], [0.164, 2.858, 18.093], [6.999, 6.052, 19.625], [6.527, 2.547, 21.767], [6.753, 9.524, 19.644], [1.973, 3.484, 14.528], [6.077, 1.112, 13.851], [2.689, 0.797, 21.278], [5.411, 0.797, 21.475], [9.192, 0.795, 22.866], [0.161, 0.796, 21.471], [1.275, 6.048, 21.761], [2.852, 7.736, 19.189], [5.086, 2.545, 23.292], [6.527, 9.546, 21.764], [7.772, 0.735, 18.956], [5.413, 7.795, 21.474], [9.189, 4.296, 22.868], [7.895, 9.549, 23.24], [8.051, 8.056, 19.235], [2.687, 4.297, 21.28], [10.337, 6.047, 23.289], [2.445, 2.454, 13.503], [6.44, 8.52, 15.225], [1.643, 9.331, 19.556], [3.959, 2.738, 13.007], [3.278, 4.271, 15.999], [8.118, 8.261, 11.879], [8.462, 8.123, 15.889], [5.324, 2.567, 14.177], [3.272, 7.673, 15.255], [6.587, 2.566, 19.544], [7.564, 3.765, 11.756], [8.166, 3.93, 15.836], [6.722, 4.505, 17.507], [6.139, 9.372, 13.247], [4.608, 8.119, 18.274], [7.737, 2.142, 17.117], [8.507, 2.161, 14.503], [9.284, 0.734, 15.913], [0.204, 0.918, 17.563]]}, "run_times": ["melt and quench of 2 cells with the learned potential PET-MAD, 64 runs (163 atoms): 3,358 to 9,322 s each on 4 vCPUs (AMD EPYC).", "r²SCAN relaxation in VASP, 128 runs (163 atoms): 1,114 to 22,033 s each on 16 vCPUs (AMD EPYC, Intel Xeon).", "HSE06 single point in VASP, 4 runs (163 atoms): 1,211 to 2,397 s each on 16 vCPUs (AMD EPYC, Intel Xeon)."]}